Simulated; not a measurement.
{"formula": "NaSrP3O9", "space_group": "P-1", "property": "effective masses", "method": {"name": "r²SCAN without spin–orbit coupling or phonons, as the bare bands' conductivity masses, averaged over each edge's carriers at 300 K", "program": "The DFT code and BoltzTraP2 26.3.1", "known_error": "We have no test on bands as narrow as its holes', whose masses depend strongly on the functional, and whose real carriers often hop as small polarons, while in our tests the electrons' masses of 12 semiconductors were 8% off HSE06's."}, "notes": ["A carrier's mass is the harmonic mean over directions.", "The distance to the next band is the least at one k-point, among the states within 0.1 eV of the edge.", "Coordinates of k are in the reciprocal axes of the conventional cell.", "The remaining notes are on the crystal's structure and ground state.", "The gap in r²SCAN is typically 20 to 30% too narrow, by our tests."], "structure": {"cell": {"a": 6.826, "b": 7.158, "c": 7.733, "alpha": 83.95, "beta": 80.48, "gamma": 82.96}, "sites": [["Na", "2i", 0.0354, 0.1299, 0.1555], ["Sr", "2i", 0.4888, 0.769, 0.857], ["P", "2i", 0.1032, 0.6186, 0.2232], ["P", "2i", 0.2975, 0.8356, 0.4442], ["P", "2i", 0.3342, 0.2886, 0.7715], ["O", "2i", 0.1315, 0.3539, 0.6992], ["O", "2i", 0.147, 0.7642, 0.0726], ["O", "2i", 0.1615, 0.4152, 0.2], ["O", "2i", 0.1894, 0.6683, 0.3918], ["O", "2i", 0.2462, 0.8437, 0.6377], ["O", "2i", 0.2699, 0.0087, 0.3228], ["O", "2i", 0.3196, 0.1148, 0.8983], ["O", "2i", 0.416, 0.4436, 0.8423], ["O", "2i", 0.4683, 0.2444, 0.5868]], "relaxed_in": "r²SCAN", "starting_structure": "a calculated one from the Materials Project"}, "values": {"electron_mass_mₑ": 0.52, "electron_masses_by_direction_mₑ": {"at 6° from a": 0.48, "at 22° from [1−1−1]": 0.51, "at 20° from [01−1]": 0.58}, "electron_density_of_states_mass_mₑ": 0.52, "effective_density_of_conduction_states_at_300_K_per_cm3": 9.3e+18, "conduction_bottom_at": "Γ", "distance_to_the_next_conduction_band_eV": 1.87, "hole_mass_mₑ": 7.6, "hole_masses_by_direction_mₑ": {"at 14° from b": 4.4, "at 6° from [101]": 10, "at 15° from [10−1]": 15}, "hole_density_of_states_mass_mₑ": 8.5, "effective_density_of_valence_states_at_300_K_per_cm3": 6.2e+20, "valence_top_at": "near k = (0.11, −0.1, 0.35)", "distance_to_the_next_valence_band_eV": 0.01}, "ground_state": {"method": "r²SCAN", "program": "dft", "energy_above_hull_meV_per_atom": 0, "magnetic_order": "none"}, "run_times": {"this_property": ["r²SCAN single point with band energies, 6 runs (28 atoms, 36 k-points): from 8 s (bands at 1 k-point) to 39 s (bands at 320 k-points) on 16 vCPUs (AMD EPYC), summing to 2.4 min.", "BoltzTraP2, band interpolation and Boltzmann transport (28 atoms, 9 bands, 576 irreducible k-points): 10 s on 4 vCPUs (AMD EPYC).", "Together these used 39 vCPU-minutes."]}}